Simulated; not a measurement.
{"formula": "Bi3SeCl7", "space_group": "P3m1", "property": "refractive index and optical absorption", "method": {"name": "r²SCAN+rVV10 by independent particles, moved to HSE06's gap, without excitons, local fields, phonons or spin–orbit coupling", "program": "dft", "known_error": "In our tests on 54 crystals with direct gaps over 1.2 eV, it missed the refractive index measured below the gap by 3% on average, while Abbe numbers were about a quarter too high, and absorption near the edge was often only half the measured."}, "notes": ["Local fields would lower the index and the absorption most for light polarised perpendicular to its layers. In our tests on four layered semiconductors, that index less the one within the layers was 0.2 to 0.6 too high, so a large birefringence may be half the real one, and a small one many times too small or of the wrong sign. If p, d or f levels of Bi form a band edge, spin–orbit coupling mixes them, which can brighten a weak or forbidden transition, though not one that parity forbids, and can shrink the spread between polarisations.", "The onsets share the error of HSE06's gap. In our tests on 56 compounds of Tl, Pb or Bi, HSE06 without spin–orbit coupling missed the measured gap by 0.5 eV on average, and was usually too wide.", "The remaining notes are on the crystal's structure and ground state.", "Without spin–orbit coupling, the gap in r²SCAN+rVV10 of a compound of Pb, Bi or Po can be far wider than the real one, as it is in PbTe and Bi₂Te₃.", "With spin–orbit coupling a gap in r²SCAN+rVV10 is usually too narrow, so it needn't be nearer the real one than the gap without."], "caution": "Some of these results are doubtful; see the notes after them.", "values": {"refractive_index_at_long_wavelengths": 2.23, "electronic_permittivity": 4.99, "refractive_index_at_589_nm": 2.36, "refractive_index_at_589_nm_by_polarisation": {"across c": 2.39, "along c": 2.28}, "birefringence_at_long_wavelengths": 0.092, "birefringence_at_589_nm": 0.111, "abbe_number": 14, "onset_of_direct_absorption_at_1_per_μm_eV": 3.55, "onset_above_band_gap_eV": 0.33, "onset_of_direct_absorption_at_10_per_μm_eV": 3.8, "direct_absorption_at_589_nm_per_μm": 0, "efficiency_of_an_ideal_solar_cell_0.5_μm_thick_by_direct_absorption_percent": 0.9}, "structure": {"cell": {"a": 8.029, "c": 6.048}, "sites": [["Bi", "3d", 0.1632, 0.8368, 0], ["Se", "1a", 0, 0, 0.2746], ["Cl", "1b", "1/3", "2/3", 0.7179], ["Cl", "3d", 0.4957, 0.5043, 0.243], ["Cl", "3d", 0.8366, 0.1634, 0.7471]], "relaxed_in": "r²SCAN+rVV10", "starting_structure": "a calculated one from the Alexandria database"}, "ground_state": {"method": "r²SCAN+rVV10", "program": "dft", "energy_above_hull_meV_per_atom": 40, "magnetic_order": "none"}, "notes_on_the_results": {"notes": ["Every transition is moved up by 0.50 eV, which makes the least direct gap 3.51 eV, as in HSE06. The band gap in HSE06 is 3.22 eV, and without phonons nothing is absorbed between the two.", "The transition across r²SCAN+rVV10's least direct gap, at A, is weak: its Kane energy 2|p|²/m is 0.41 eV, as a mean over polarisations (0.00 across c and 1.2 along c). The first transition at that point whose mean Kane energy is 1 eV or more lies 1.03 eV higher.", "Some polarisation reaches 1 per μm at 3.51 eV, and at 3.71 eV all of them do, a spread of 0.19 eV. By axis, it is first reached at 3.71 eV across c and 3.51 eV along c.", "Up to 11 eV, the mean ε₂, smoothed by 0.1 eV, has peaks of 12 at 5.1 eV, 12 at 6.0 eV and 1.2 at 8.6 eV.", "Spin–orbit coupling, which is left out, narrows the least direct gap by 0.78 eV, and may move the onsets by as much. The Abbe number would be lower, with the edge so near to blue light. A solar cell's efficiency could be far from this one."]}, "run_times": {"this_property": ["HSE06 single point with band energies (11 atoms, 36 k-points, bands at 2 k-points): 22 s on 16 vCPUs (AMD EPYC).", "r²SCAN+rVV10 single point with independent-particle optics (11 atoms, 60 k-points, 115 bands, k·p interpolation between the k-points): 78 s on 4 vCPUs (Intel Xeon).", "r²SCAN+rVV10 single point with independent-particle optics (11 atoms, 60 k-points, 1 k-point for the optics, 25 empty bands): 48 s on 4 vCPUs (Intel Xeon).", "Together these used 14 vCPU-minutes."]}}